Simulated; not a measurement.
{"material": "perovskite SrTiO₃ with 1 La for Sr and 1 Li for Sr in 4 formula units, in the lowest arrangement found, stress-free", "wanted": "its permittivity, soft modes and gap, as a capacitor's dielectric", "series": ["perovskite SrTiO₃ with 1 La for Sr in 4 formula units, made neutral, in the lowest arrangement found, stress-free: what makes it neutral changes", "perovskite SrTiO₃ with n times 1 La for Sr and 1 Li for Sr, in the lowest arrangement found, stress-free: the share changes", "perovskite SrTiO₃ with 1 M for Sr and 1 Li for Sr in 4 formula units, in the lowest arrangement found, stress-free: M changes", "perovskite SrTiO₃ with 1 La for Sr and 1 M for Sr in 4 formula units, in the lowest arrangement found, stress-free: M changes"], "method": "Plane-wave PAW DFT in VASP 6.6.1 (a patched build, r10), at 0 K and without spin, in a neutral periodic cell, Sr₂LaLiTi₄O₁₂. It has a cutoff of 600 eV, mostly the GW potentials, a correction for Pulay stress, and 16 k-points, moved a quarter of a step off Γ. The learned potential PET-MAD relaxed all 3 distinct arrangements of the added and missing atoms. It then searched for distortions from 40 shaken starts, and PBEsol relaxed its lowest 3 minima and went on from the lowest. Each functional relaxed the atoms and the lattice itself, and went on downhill wherever a vibration at Γ was unstable, alone or with a strain, whose stiffness was taken from the learned potential. So only distortions with this cell's period were tried. Force constants are by central differences: along all 57 directions in PBEsol, and along the soft and polar ones (14 in r²SCAN+rVV10 and 15 in the LDA) in the others, with PBEsol's between the rest. Optical permittivities and Born charges are by perturbation theory, which VASP doesn't have for meta-GGAs. So each permittivity that is labelled r²SCAN+rVV10 has that functional's structure and forces, but PBEsol's optical part and Born charges on that structure. For fields of 1 MV/cm, the atoms are relaxed at fixed strain under the field's forces on their zero-field Born charges, with the symmetry that the field leaves. Gaps are on a finer mesh through Γ. A hybrid's is for the r²SCAN+rVV10 structure, as PBEsol's gap there plus the hybrid's change from it on a coarse mesh. The dielectric-dependent hybrid is PBE0 with its share of exact exchange set to 1 over PBEsol's mean optical permittivity there.", "definitions": "Permittivities are relative and at fixed strain, for one domain with classical ions at 0 K, and have no part from moving walls, hopping defects or carriers. a, b and c are the conventional axes of the ideal perovskite structure, as this cell deforms them. Where it shears them, values along a, b and c are along the three perpendicular directions that lie nearest to them. A mean is a third of the trace. A numerical range is for every force constant being 0.1 eV/Å² stiffer or softer, and a permittivity is given as over a value where a direction that carries a dipole is too flat to resolve. The permittivity between two fields is the change in electric displacement over the change in field, each applied to the relaxed cell. An axis's soft mode is the lowest transverse vibration that gives at least a tenth of the ions' permittivity along it, or else the one that gives most. Where several give about a tenth, a slight change in the forces can change which that is. A negative frequency is an imaginary one. A polar distortion is one that allows a polarisation which the ions on their ideal sites wouldn't, and may be only a dopant's off-centring. Shifts are from the nearest ideal sites, less the anions' mean shift. Their polarisation has no part from the electrons, and includes that of the atoms that move around a dopant or vacancy, which isn't ferroelectricity. Space groups hold within 0.012 Å, and coordinations are Hoppe's effective ones. A cell's framework is the bonds of the cations on Ti's sites, up to 1.3 times each one's mean length. The cell counts as its phase while it keeps most of the ideal framework's bonds, gains few others, and keeps roughly its shape, so it may be tilted, distorted, or rebuilt around a dopant.", "known_errors": ["Against measurements, where the first method is judged by marks that were set beforehand. In these checks alone, a cell with any polar distortion counts as having a 1/ε of 0, since none of the measured crystals is ferroelectric.", "1/ε of titanates and KTaO₃ at room temperature, in r²SCAN+rVV10, PBEsol and the LDA: 5 values are off by a mean 46%, 61% and 32%, or with signs −43%, −61% and −12% (mark 20%). That misses. Scored again afterwards, with each polar cell's own permittivity: 5 values are off by a mean 36%, 42% and 32%, or with signs −33%, −41% and −12%.", "1/ε of rutile, titanates and BaZrO₃ under 50 K, in r²SCAN+rVV10, PBEsol and the LDA: 6 values are off by a mean 32%, 49% and 31%, or with signs −27%, −49% and −2.7% (mark 20%). That misses.", "1/ε between undoped oxides or their axes, in r²SCAN+rVV10, PBEsol and the LDA: 20 changes are off by 23%, 24% and 26% of their mean size (mark 50%); the sign is right in 20, 20 and 20 of 20 (mark 80%). That passes. Scored again afterwards, with each polar cell's own permittivity: 20 changes are off by 24%, 26% and 26% of their mean size; the sign is right in 20, 19 and 20 of 20.", "1/ε with doping or alloying, in rutile, perovskites and MgO, where Al in rutile has only a sign, in r²SCAN+rVV10, PBEsol and the LDA: 7 changes are off by 132%, 122% and 136% of their mean size (mark 50%); the sign is right in 8, 5 and 7 of 10 (mark 80%). That misses. Scored again afterwards, with each polar cell's own permittivity: 7 changes are off by 62%, 72% and 63% of their mean size; the sign is right in 8, 6 and 7 of 10.", "Whether a crystal, alloy or strained film is ferroelectric when cold, in r²SCAN+rVV10, PBEsol and the LDA: it's right in 17, 15 and 17 of 19 (mark 80%). That passes.", "SrTiO₃'s permittivity between ±1 MV/cm at room temperature, from a fit that is probably extrapolated, and which of two directions in rutile a field lowers more, in r²SCAN+rVV10, PBEsol and the LDA: 1 value is off by 39%, 54% and 17%, or with signs 39%, 54% and 17% (mark 30%); the sign is right in 1, 1 and 1 of 1 (mark 100%). That misses.", "Undoped oxides' soft modes at room temperature, in r²SCAN+rVV10, PBEsol and the LDA: 11 values are off by a mean 17%, 27% and 15%, or with signs −14%, −27% and −9% (mark 15%). That misses.", "Undoped oxides' lattice constants at room temperature, in r²SCAN+rVV10, PBEsol and the LDA: 12 values are off by a mean 0.2%, 0.3% and 1.2%, or with signs −0.2%, −0.3% and −1.2% (mark 0.5%). That passes.", "Undoped oxides' optical permittivity, which for the first method is PBEsol's on its structure, in r²SCAN+rVV10, PBEsol and the LDA: 7 values are off by a mean 15%, 16% and 15%, or with signs 15%, 16% and 15% (mark 10%). That misses.", "Undoped oxides' gaps, mostly optical ones, in HSE06, the dielectric-dependent hybrid, r²SCAN+rVV10, PBEsol and the LDA: 18 values are off by a mean 8%, 6%, 29%, 42% and 40%, or with signs −2.6%, 3.0%, −29%, −42% and −40% (mark 10%); 11 changes are off by 38%, 20%, 38%, 48% and 43% of their mean size (mark 50%); the sign is right in 10, 11, 10, 9 and 10 of 11 (mark 80%). That passes.", "Undoped SrTiO₃ is slightly ferroelectric here in r²SCAN+rVV10 and PBEsol, but not in the LDA, so a change that undoes this can raise its permittivity. The real crystal isn't polar even when cold, because of its ions' quantum motion, which is left out here.", "A ferroelectric cell's permittivity is that of one frozen domain. So a dopant or strain that makes it more polar can lower it here, and yet raise it at room temperature, by bringing the Curie point nearer. No such permittivity has a check against measurements.", "A finer k-mesh moved a soft mode's force constant by up to 0.1 eV/Å² in rutile, anatase and SrTiO₃, which is about 3% of a permittivity of 100, and 30% of one of 1,000. Equivalent axes can differ by as much. Four cases were repeated whole on finer meshes, which moved their gaps by under 1%.", "In the first 63 repeats in Quantum ESPRESSO, with other potentials, PBEsol's 1/ε differed by a median 3%. Soft crystals differed more: KTaO₃'s permittivity was about 330 here and 2,500 there, and BaO's 109 and 75.", "A doped cell is one arrangement, and not an average over them. So the arrangement, and the cell's shape, can decide the sign of a change, and of a trend with the share.", "The learned potential slightly favours polar forms. Of the first 135 cells that were searched again from another seed, two ended lower, by 1 and 4 meV per formula unit. "], "doubts": ["Some of these results are doubtful; see the notes after them."], "static_permittivity_along_a_b_c": {"r²SCAN+rVV10": [80.2, 53.4, 37.6], "PBEsol": [89.4, 54.6, 39.1], "LDA": [75.4, 52.7, 39.2]}, "mean_static_permittivity": {"r²SCAN+rVV10": 57.1, "PBEsol": 61.0, "LDA": 55.8}, "principal_static_permittivities": {"r²SCAN+rVV10": [33.9, 57.1, 80.2], "PBEsol": [35.0, 58.7, 89.4], "LDA": [36.7, 55.3, 75.4]}, "optical_permittivity_along_a_b_c": {"PBEsol on the r²SCAN+rVV10 structure": [5.97, 5.8, 5.74], "PBEsol": [5.96, 5.79, 5.74], "LDA": [6.03, 5.9, 5.85]}, "along a (the most polarisable axis in PBEsol)": {"static_permittivity's_numerical_range": {"r²SCAN+rVV10": [77.6, 83.3], "PBEsol": [86.1, 93.3], "LDA": [73.1, 77.9]}, "permittivity_between_fields_of_±1_MV_per_cm": {"r²SCAN+rVV10": 77.7, "PBEsol": 85.6, "LDA": 73.7}, "polarisation_gained_in_each_field_uC_per_cm2": {"r²SCAN+rVV10": [6.79, 6.79], "PBEsol": [7.49, 7.49], "LDA": [6.44, 6.44]}, "energy_stored_in_each_field_J_per_cm3": {"r²SCAN+rVV10": [3.33, 3.33], "PBEsol": [3.64, 3.64], "LDA": [3.17, 3.17]}}, "soft_mode_along_a_b_c_per_cm": {"r²SCAN+rVV10": [106, 156, 156], "PBEsol": [98, 97, 149], "LDA": [103, 156, 257]}, "its_share_of_the_ions'_permittivity": {"r²SCAN+rVV10": [0.13, 0.22, 0.11], "PBEsol": [0.16, 0.1, 0.13], "LDA": [0.13, 0.21, 0.16]}, "the_cell's_lowest_and_highest_optical_vibration_per_cm": {"PBEsol": [60, 822]}, "gap_eV": {"r²SCAN+rVV10": 2.69, "PBEsol": 2.31, "LDA": 2.26, "HSE06": 3.85, "dielectric-dependent hybrid": 3.86}, "dielectric-dependent_hybrid's_share_of_exact_exchange": 0.171, "space_group": {"r²SCAN+rVV10": "Cm, with a polar distortion", "PBEsol": "Cm, with a polar distortion", "LDA": "Cm, with a polar distortion"}, "a_b_c_A": {"r²SCAN+rVV10": [3.826, 3.901, 3.925], "PBEsol": [3.82, 3.898, 3.914], "LDA": [3.788, 3.858, 3.876]}, "angles_deg": {"r²SCAN+rVV10": [91.0, 90.0, 90.0], "PBEsol": [91.0, 90.0, 90.0], "LDA": [91.0, 90.0, 90.0]}, "volume_per_formula_unit_A3": {"r²SCAN+rVV10": 58.58, "PBEsol": 58.26, "LDA": 56.64}, "mean_polar_shift_of_Ti_along_a_b_c_A": {"r²SCAN+rVV10": [0.0, -0.115, 0.128], "PBEsol": [0.0, -0.12, 0.128], "LDA": [0.0, -0.106, 0.115]}, "polarisation_of_the_ions'_shifts_by_formal_charges_uC_per_cm2": {"r²SCAN+rVV10": 32.5, "PBEsol": 33.4, "LDA": 31.3}, "mean_angle_at_the_anions_that_join_octahedra_deg": {"r²SCAN+rVV10": 163.1, "PBEsol": 162.5, "LDA": 162.8}, "what_explains_them_in_r²SCAN+rVV10": {"by_element": {"Sr": {"mean_bond_A": 2.694, "shortest_bond_A": 2.434, "coordination": 10.7, "largest_shift_A": 0.18, "mean_PBEsol_born_charge_along_a_b_c_e": [2.45, 2.55, 2.58]}, "Li": {"mean_bond_A": 2.151, "shortest_bond_A": 2.103, "coordination": 4.9, "largest_shift_A": 1.0, "mean_PBEsol_born_charge_along_a_b_c_e": [1.27, 1.19, 1.21]}, "La": {"mean_bond_A": 2.613, "shortest_bond_A": 2.537, "coordination": 9.9, "largest_shift_A": 0.17, "mean_PBEsol_born_charge_along_a_b_c_e": [3.89, 4.37, 4.15]}, "Ti": {"mean_bond_A": 1.933, "shortest_bond_A": 1.818, "coordination": 5.5, "largest_shift_A": 0.19, "mean_PBEsol_born_charge_along_a_b_c_e": [6.66, 6.14, 6.1]}, "O": {"largest_shift_A": 0.41, "mean_PBEsol_born_charge_along_a_b_c_e": [-3.06, -2.94, -2.91]}}, "framework's_bonds": {"ideal": 24, "lost": 0, "new": 0}, "valence_edge": {"over_the_mean_potential_at_the_oxygen_cores_eV": 122.16, "elements'_shares": {"O": 0.96}}, "conduction_edge": {"over_the_mean_potential_at_the_oxygen_cores_eV": 124.85, "elements'_shares": {"Ti": 0.94}}}, "changes": {"from": "perovskite SrTiO₃, stress-free", "1000 over the mean static permittivity": {"r²SCAN+rVV10": 16.0, "PBEsol": 13.3, "LDA": 16.4, "methods_agree_on_the_sign": "yes"}, "the permittivity between fields of ±1 MV/cm along the most polarisable axis": {"r²SCAN+rVV10": -161.3, "PBEsol": -181.4, "LDA": -121.3, "methods_agree_on_the_sign": "yes"}, "the gap, in eV": {"r²SCAN+rVV10": 0.31, "PBEsol": 0.19, "LDA": 0.28, "HSE06": 0.36, "dielectric-dependent hybrid": 0.44, "methods_agree_on_the_sign": "yes"}}, "r²SCAN+rVV10_structure": {"cell_A": [[3.826, 3.901, -0.034], [3.826, -3.901, 0.034], [0.0, 0.067, -7.849]], "fractional_positions": {"Sr": "0.9971 0.0029 0.4899; 0.5019 0.4981 0.0043", "Li": "0.9238 0.0762 0.9163", "La": "0.4958 0.5042 0.4934", "Ti": "0.9950 0.5207 0.7512; 0.9993 0.4971 0.2366; 0.4793 0.0050 0.7512; 0.5029 0.0007 0.2366", "O": "0.0311 0.5132 0.5113; 0.9826 0.4540 0.0056; 0.2133 0.1998 0.7587; 0.4868 0.9689 0.5113; 0.2710 0.2558 0.2672; 0.5460 0.0174 0.0056; 0.3053 0.6947 0.7670; 0.2573 0.7427 0.2444; 0.7134 0.2866 0.7337; 0.8002 0.7867 0.7587; 0.7538 0.2462 0.2899; 0.7442 0.7290 0.2672"}}, "notes_on_the_results": {"doubts": ["In r²SCAN+rVV10, PBEsol and the LDA the cell is polar, so its permittivity may be a frozen ferroelectric's, and far from that at room temperature."]}, "run_times": ["a search with the learned potential PET-MAD (20 atoms): 115 s on 16 vCPUs (Intel Xeon).", "PBEsol relaxation in VASP, 4 runs (20 atoms): 177 to 263 s each on 16 vCPUs (AMD EPYC, Intel Xeon).", "PBEsol forces on displaced atoms in VASP, 4 runs (20 atoms): 766 to 1,079 s each on 16 vCPUs (AMD EPYC, Intel Xeon).", "r²SCAN+rVV10 relaxation in VASP (20 atoms): 579 s on 16 vCPUs (Intel Xeon).", "PBEsol permittivity and Born charges by perturbation theory in VASP, 2 runs (20 atoms): 789 to 925 s each on 16 vCPUs (AMD EPYC).", "r²SCAN+rVV10 forces on displaced atoms in VASP, 5 runs (20 atoms): 512 to 879 s each on 16 vCPUs (AMD EPYC, Intel Xeon).", "r²SCAN+rVV10 relaxation under constant forces in VASP (20 atoms): 870 s on 16 vCPUs (AMD EPYC).", "r²SCAN+rVV10 levels on a fine mesh in VASP (20 atoms): 410 s on 16 vCPUs (AMD EPYC).", "PBEsol relaxation under constant forces in VASP (20 atoms): 151 s on 16 vCPUs (Intel Xeon).", "PBEsol levels on a fine mesh in VASP, 2 runs (20 atoms): 154 to 198 s each on 16 vCPUs (AMD EPYC, Intel Xeon).", "LDA relaxation in VASP (20 atoms): 210 s on 16 vCPUs (Intel Xeon).", "LDA forces on displaced atoms in VASP, 4 runs (20 atoms): 120 to 741 s each on 16 vCPUs (AMD EPYC).", "LDA permittivity and Born charges by perturbation theory in VASP (20 atoms): 586 s on 16 vCPUs (AMD EPYC).", "LDA relaxation under constant forces in VASP (20 atoms): 256 s on 16 vCPUs (Intel Xeon).", "LDA levels on a fine mesh in VASP (20 atoms): 161 s on 16 vCPUs (AMD EPYC).", "HSE06 single point in VASP (20 atoms): 323 s on 32 vCPUs (AMD EPYC).", "dielectric-dependent hybrid single point in VASP (20 atoms): 305 s on 32 vCPUs (Intel Xeon)."]}